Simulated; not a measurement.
{"formula": "Y8SiBi5", "space_group": "I-4", "property": "electric field gradients and quadrupole couplings", "method": {"name": "r²SCAN+rVV10", "program": "dft", "known_error": "In our tests on 74 crystals, none a known magnet or with a U, 83 quadrupole couplings lay typically 10% from the measured ones, but small ones can be far off, and in four salts with nearly degenerate d orbitals Fe's Mössbauer splittings were mostly 1.6 to 3 times too large."}, "notes": ["The gradients are for atoms at rest. Vzz is the tensor's principal value of largest size. A coupling is the size of eQVzz/h, for the isotope's tabulated quadrupole moment Q (Stone, IAEA, INDC(NDS)-0833, 2021, and for Bi arXiv:2503.19488). A site's number counts its element's sites in the structure's order. The gradients are calculated with harder PAW data than usual, which can change the gradients at elements other than Bi by about a tenth.", "Spin–orbit coupling is left out, which can move the gradients at and beside Bi. In our tests it moved some heavy elements' by next to nothing, and Bi's in Bi₂Se₃ by over half.", "The gradients are those of the magnetic state, whose order, uneven filling of the orbitals or slight distortion can give a site a gradient or an asymmetry that the structure's symmetry forbids. Where it makes a site's atoms differ, the largest is given. An NQR line leaves out the hyperfine field of that order, which would split it."], "caution": "Some of these results are doubtful; see the notes after them.", "values": {"sites": {"Y1": {"Vzz_1e21_V_per_m2": 1.15, "asymmetry": 0.93}, "Y2": {"Vzz_1e21_V_per_m2": -2.35, "asymmetry": 0.88}, "Si": {"Vzz_1e21_V_per_m2": 2.24, "asymmetry": 0.0}, "Bi1": {"Vzz_1e21_V_per_m2": 23.6, "asymmetry": 0.0, "Vzz_axis": "along c", "isotope": "209Bi", "quadrupole_coupling_size_MHz": 241, "highest_NQR_line_MHz": 40.1}, "Bi2": {"Vzz_1e21_V_per_m2": 17.0, "asymmetry": 0.52, "Vzz_axis": "at 78° to its shortest bond (to Y)", "isotope": "209Bi", "quadrupole_coupling_size_MHz": 174, "highest_NQR_line_MHz": 28.3}}}, "structure": {"cell": {"a": 9.209, "c": 9.377}, "sites": [["Y", "8g", 0.07, 0.1747, 0.2925], ["Y", "8g", 0.0731, 0.3026, 0.949], ["Si", "2a", 0, 0, 0], ["Bi", "2c", 0, 0.5, 0.25], ["Bi", "8g", 0.1178, 0.253, 0.6202]], "relaxed_in": "r²SCAN+rVV10", "starting_structure": "a guess, made by putting other elements into a known structure and scaling its cell"}, "ground_state": {"method": "r²SCAN+rVV10", "program": "dft", "energy_above_hull_meV_per_atom": 59, "magnetic_order": "ferromagnetic"}, "notes_on_the_results": {"notes": ["By Löwdin's projections, Bi1's p orbital along the axis of Vzz holds 1.27 electrons, and the two across it 1.30 each on average; Bi2's p orbital along the axis of Vzz holds 1.27 electrons, and the two across it 1.31 each on average. These counts move charge from anions to cations, so they compare only between sites with like neighbours, and to about 0.03 electron. In our tests an imbalance of under 0.2 electron followed the gradient poorly.", "At Y1, Y2 and Si, a coarser mesh of k-points may change the gradient by up to a quarter, or by 0.04 × 10²¹ V/m² where it is small.", "Where the asymmetry is near 1, Vzz's sign and axis say little.", "The remaining notes are on the crystal's structure and ground state.", "DFT often gives a metal weak moments that the real one lacks, so this one's may not be real."]}, "run_times": {"this_property": ["r²SCAN+rVV10 single point with electric field gradients, 2 runs (14 atoms, spin-polarised, 800 eV cutoff): 3.1 min (6×6×6 k-mesh) and 14 min (500 k-points) on 16 vCPUs.", "r²SCAN+rVV10 single point (14 atoms, 6×6×6 k-mesh, spin-polarised): 67 s on 16 vCPUs (AMD EPYC).", "Together these used 4.9 vCPU-hours."]}}